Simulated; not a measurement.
{"formula": "Zr6PdPt", "space_group": "I4/mmm", "property": "relaxed structure and formation energy", "method": {"name": "r²SCAN", "program": "dft", "known_error": "On alloys and other crystals with few anions or none in our tests, it missed measured formation enthalpies by 0.05 eV per atom and volumes by 1.5% on average. Its competing phases and elements may have used any of our builds. Put on one zero, their energies agreed within 0.13 meV per atom in nine of ten, but about one magnetic run in fifty ended in another state."}, "notes": ["A learned potential took the relaxation's first steps, and DFT finished it. No distortion of lower symmetry was looked for, except any that an order of spins or orbitals brings, so the crystal may be unstable against one.", "The values with spin–orbit coupling rest on a further run, with no atom moved. All the others leave it out.", "The hull is built from a list of measured and predicted phases of these elements, in the same method. Most of those were relaxed by a learned potential and then loosely by DFT, which in a few left the potential's cell as it was.", "In our tests the cohesive energies of 22 transition metals missed by 0.4 eV per atom on average, and a compound carries its elements' errors in proportion.", "The states at the Fermi level are averaged over about 0.1 eV.", "A label such as Zr1 counts that element's sites, in the structure's order.", "The formation energy is relative to ω-Zr (lower in r²SCAN than its usual form), fcc Pd (ferromagnetic in r²SCAN, unlike the real metal; the moments lower that metal by about 10 meV per Pd atom) and fcc Pt.", "Our list of phases has no other structure of this formula, so none was compared."], "values": {"formation_energy_eV_per_atom": -0.464, "energy_above_hull_meV_per_atom": 35, "cohesive_energy_eV_per_atom": 5.95, "band_gap_eV": 0.0, "states_at_fermi_level_per_eV_per_atom": 0.72, "unenhanced_sommerfeld_coefficient_mJ_per_K2_per_mol_of_atoms": 1.71, "density_g_per_cm3": 8.52, "volume_Å3_per_atom": 20.68, "magnetic_order": "none", "formation_energy_with_spin_orbit_eV_per_atom": -0.46, "band_gap_with_spin_orbit_eV": 0.0, "states_at_fermi_level_with_spin_orbit_per_eV_per_atom": 0.71, "dimensions_of_bonding": 3, "is_polar": false, "nearest_neighbours_Å": {"Zr–Pd": 2.89, "Zr–Pt": 2.89, "Zr–Zr": 3.12}, "neighbours": {"Zr1": "12 Zr (4 at 3.12, 4 at 3.13 and 4 at 3.33 Å)", "Zr2": "2 Pd at 2.89 Å, 2 Pt at 2.89 Å and 9 Zr at 3.12 to 3.34 Å", "Pd": "8 Zr at 2.89 Å and 4 Pt at 3.33 Å", "Pt": "8 Zr at 2.89 Å and 4 Pd at 3.33 Å"}, "lowest_mixture_of_other_formulas": [{"formula": "Zr3Pt", "space_group": "I-42m", "share_of_atoms": 0.5, "formation_energy_eV_per_atom": -0.63, "structure_is_from": "our own calculations"}, {"formula": "Zr2Pd", "space_group": "I4/mmm", "share_of_atoms": 0.375, "formation_energy_eV_per_atom": -0.49, "structure_is_from": "the Materials Project"}, {"formula": "Zr", "share_of_atoms": 0.125}], "energy_above_that_mixture_meV_per_atom": 35}, "structure": {"cell": {"a": 4.712, "c": 14.899}, "sites": [["Zr", "4e", 0, 0, 0.2502], ["Zr", "8g", 0, 0.5, 0.1122], ["Pd", "2a", 0, 0, 0], ["Pt", "2b", 0, 0, 0.5]], "relaxed_in": "r²SCAN", "before_relaxation": {"source": "a calculated one from the Alexandria database", "space_group": "I4/mmm", "cell": {"a": 4.72, "c": 14.963}, "sites": [["Zr", "4e", 0, 0, 0.25], ["Zr", "8g", 0, 0.5, 0.113], ["Pd", "2a", 0, 0, 0], ["Pt", "2b", 0, 0, 0.5]]}}, "notes_on_the_results": {"notes": ["The relaxed crystal is itself among the listed phases, one from Alexandria.", "No lower state came from starting with parallel or opposed spins."]}, "run_times": {"relaxation_and_ground_state": ["The learned potential PET-MAD, first guess at the structure, which DFT may not use (8 atoms): 13 s on 4 vCPUs (AMD EPYC).", "r²SCAN single point, 13 runs: from 8 s (8 atoms, 243 k-points, light settings) to 40 s (16 atoms, 128 k-points, spin-polarised, light settings) on 4 vCPUs (AMD EPYC), summing to 3.6 min.", "r²SCAN relaxation (8 atoms, 243 k-points, 6 steps): 16 s on 4 vCPUs (AMD EPYC).", "r²SCAN single point with band energies (8 atoms, 288 k-points, bands at 128 k-points): 17 s on 4 vCPUs (AMD EPYC).", "r²SCAN single point with density of states (8 atoms, 147 k-points, 1,176-point k-mesh for the density of states): 13 s on 4 vCPUs (AMD EPYC).", "r²SCAN+SOC single point with density of states (8 atoms, 147 k-points, 1,176-point k-mesh for the density of states): 18 s on 16 vCPUs (AMD EPYC).", "Together these used 23 vCPU-minutes."]}}